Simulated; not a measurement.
{"property": "hyperfine couplings of a paramagnetic defect, as ESR and ENDOR would see them", "host": "rock-salt MgO", "formula": "MgO", "defect": "F on a site of O next to an interstitial H", "symbol": "F_O–H_i", "charge": 1, "spin_S": "1/2", "method": "Every coupling is calculated by DFT, and not measured, in the plane-wave PAW program VASP 6.6.1 (a patched build), with the tensors as in Szász, Hornos, Marsman and Gali (Phys. Rev. B 88, 075202). Each is under its method's name: the screened hybrid HSE06; DD-PBE0, an unscreened hybrid with a share of 1/ε∞ = 0.333 of exact exchange (with ε∞ from r²SCAN in our DFT code); the meta-GGA r²SCAN; or the GGA PBEsol. With less exact exchange a trapped carrier tends to spread further. The cell has 160 sites, on r²SCAN's lattice from our DFT code, with the Γ point alone, a cutoff of 405 eV and the PAW files F, H, Mg_pv and O. The starting structure and the spin came from an earlier search over sites, shapes and spins, in r²SCAN and HSE06 in our DFT code. HSE06 relaxed it at that spin, aiming at forces under 0.05 eV/Å. Each method was then made self-consistent at that one structure and spin, from HSE06's orbitals. The contact term includes VASP's perturbative term for the core's polarisation at F and O, which VASP finds with a GGA's potential in every method. It leaves out the frozen core's polarisation at Mg. The calculation is scalar-relativistic, with no spin–orbit coupling, and so has no g shift and no orbital term. It has no vibrations either. Nuclear spins, moments and abundances are from EasySpin's table, after Stone (IAEA INDC(NDS)-0658 and 0650).", "lab_check": "For nuclei other than transition-metal guests' own, the method passed its check against 73 measured couplings of 45 centres: HSE06's median error in a coupling's size was 7%, with 65 within 30%. DD-PBE0's was 7%, r²SCAN's 10% and PBEsol's 19%. HSE06's median error in 16 measured quadrupole couplings' sizes was 8%, and 58 of 71 centres had the point group of their source's model. Signs weren't checked, and many of the measured values were read from abstracts or from others' tables. Another 8 measured centres have no finished calculation.", "known_error": "In tests in HSE06 on a few centres, the largest coupling of the atom with the most spin changed by up to 7% in a cell twice as large (5 centres, in SiC, AlN, Si₃N₄ and HfO₂), by up to 3% with a higher cutoff and finer grids (9 centres), and by under 1% when relaxed further (10). In the first two of those tests, weaker couplings changed by up to 11% and 6%. All of those were at the Γ point. For five more centres in smaller cells of InGaZnO₄, In₂O₃ and ZnO, three of them at a mean-value point, the higher cutoff and finer grids changed none by over 4%. In narrower gaps the spin reaches further, and the errors are larger: for Se⁺ in Si, in PBEsol, 512 sites on a mesh changed the nearest Si's coupling by about 20%, and a weaker one by over a factor of two. Each PAW file was tested on a few small radicals or free ions, against all-electron X2C in PySCF in the same functional, with the coupling's operator by our own code. Each isotope below has VASP's error in a for the worst test with s-like spin, and for the worst with pure p or d spin, whose a comes from polarisation alone, where there was such a test. Those errors are percentages of the all-electron HSE06 value, and a positive one lies on the side away from zero. With p or d spin, much of r²SCAN's and PBEsol's difference from HSE06 in a is this error in the core's treatment, so b and the atoms' spins compare the functionals more fairly. The field gradients weren't tested in that way. Quadrupole couplings of B, Zn, Ga, Ge and In may be somewhat off. Searching 61 defects again, with three times the random moves, found a lower state at 7 of their 183 stable charges (4%).", "definitions": "Couplings are for H = S·A·I, with the state's whole spin S, and include the sign of the isotope's magnetic moment. The isotropic part a is the contact term. The axial part b is half of the dipolar principal value of largest size, so an axial tensor has a + 2b along its axis and a − b across it. At g = 2, 28.0 MHz splits a line by 1 mT. Vzz is the electric field gradient's principal value of largest size, and η is |Vxx − Vyy|/|Vzz|. In the methods other than HSE06, b and Vzz are from the principal values whose axes lie nearest to HSE06's. An atom's spin is the net spin, in electrons, of all the space that is nearer to it than to any other atom, so a vacancy's is shared among its neighbours. The parts by angular momentum are those within its PAW sphere, which misses much of a diffuse orbital and can take in some of a neighbour's. Places are in Å from the defect's middle. They and the axes are in the Cartesian frame of the primitive cell below. A small v is a vacancy.", "notes": ["In the search this charge was never the lowest, at any Fermi level in the gap, so it would be seen only out of equilibrium, as after light or irradiation."], "structure_in_HSE06": {"in_words": "One F lies 0.30 Å from a 6-fold site of O, with 1 H at 1.98 Å and 6 Mg at 2.05 to 2.43 Å. One H lies between the sites, with 4 Mg at 1.89 to 2.00 Å, 3 O at 1.92 to 1.93 Å and 1 F at 1.98 Å. Those two atoms are 1.98 Å apart.", "atoms_as_element_x_y_z_spin": ["F 0.57 0.57 -0.57 0.05", "H -0.57 -0.57 0.57 0.51", "Mg 0.42 -1.85 -0.42 0.00", "Mg 0.42 0.42 1.85 0.00", "Mg -1.85 0.42 -0.42 0.00", "O -1.73 -1.73 -0.43 0.13", "O 0.43 -1.73 1.73 0.13", "O -1.74 0.43 1.73 0.13", "Mg -1.73 -1.73 1.73 -0.01", "Mg 2.61 0.41 -0.41 0.00", "Mg 0.41 2.61 -0.41 0.00", "Mg 0.41 0.41 -2.61 0.00", "O 2.50 2.51 -0.40 0.00", "O 0.40 2.51 -2.51 0.00", "O 2.50 0.40 -2.50 0.00"]}, "spin_on_all_atoms_by_element": {"HSE06": {"F": 0.05, "H": 0.51, "Mg": 0.03, "O": 0.41}, "DD-PBE0": {"F": 0.05, "H": 0.53, "Mg": 0.02, "O": 0.4}, "r²SCAN": {"F": 0.05, "H": 0.5, "Mg": 0.03, "O": 0.42}, "PBEsol": {"F": 0.05, "H": 0.46, "Mg": 0.05, "O": 0.43}}, "isotopes": {"¹H": {"I": "1/2", "γ/2π_MHz/T": 42.577, "natural_abundance_percent": 99.9885, "tests_on_radicals": {"with s-like spin": {"all_electron_a_in_HSE06_MHz": 1440, "VASP's_error_percent": {"HSE06": 0, "r²SCAN": 1, "PBEsol": 0}}}}, "¹⁹F": {"I": "1/2", "γ/2π_MHz/T": 40.078, "natural_abundance_percent": 100.0, "tests_on_radicals": {"with s-like spin": {"all_electron_a_in_HSE06_MHz": 999, "VASP's_error_percent": {"HSE06": -1, "r²SCAN": 7, "PBEsol": 0}}, "with pure p spin": {"all_electron_a_in_HSE06_MHz": 153, "VASP's_error_percent": {"HSE06": 32, "r²SCAN": 205, "PBEsol": 59}}, "VASP's_error_in_b_in_HSE06_percent": 1}}, "¹⁷O": {"I": "5/2", "γ/2π_MHz/T": -5.774, "Q_barn": -0.0256, "natural_abundance_percent": 0.038, "tests_on_radicals": {"with s-like spin": {"all_electron_a_in_HSE06_MHz": -275, "VASP's_error_percent": {"HSE06": 3, "r²SCAN": 15, "PBEsol": 6}}, "with pure p spin": {"all_electron_a_in_HSE06_MHz": -58.8, "VASP's_error_percent": {"HSE06": 5, "r²SCAN": 69, "PBEsol": 19}}, "VASP's_error_in_b_in_HSE06_percent": 2}}, "²⁵Mg": {"I": "5/2", "γ/2π_MHz/T": -2.608, "Q_barn": 0.199, "natural_abundance_percent": 10.0, "tests_on_radicals": {"with s-like spin": {"all_electron_a_in_HSE06_MHz": -177, "VASP's_error_percent": {"HSE06": 0, "r²SCAN": -6, "PBEsol": 0}}, "VASP's_error_in_b_in_HSE06_percent": 1}}}, "about_the_shells": "No symmetry was imposed on the runs. The approximate point group has those of the crystal's operations that keep the nearby atoms within 0.07 Å (0.2 Å in a flexible network, if its bonds match), and the main spins and their couplings within 15%, in HSE06 or on a mesh if one was run. Spins and tensors are averaged over it, since the supercell and its k-point often have less symmetry than the defect. Where they split like nuclei by more than that, the group found is too low. A shell is the nuclei of one element that lie about as far from the defect's middle and whose principal values match within about 5% of the largest, by symmetry or by chance. Its values are their mean, and its place, neighbours and axis are those of one of them. Only the defect's own atoms, those with the most spin and the most strongly coupled are given, and none that lies nearly as close to the defect's image in the next cell. The values are for one frozen structure, whose spin can be gathered on fewer atoms than ESR finds. A real centre that hops or tunnels between like distortions shows their average, and one on another of the host's sites may differ.", "approximate_point_group": "C3v", "shells": [{"nucleus": "¹H", "count": 1, "role": "the defect's own and the one with the most spin in HSE06", "place_Å": "-0.57 -0.57 0.57", "neighbours": "4 Mg at 1.89 to 2.00 Å, 3 O at 1.92 to 1.93 Å and 1 F at 1.98 Å", "spin_on_each_atom": {"HSE06": 0.51, "DD-PBE0": 0.525, "r²SCAN": 0.496, "PBEsol": 0.458}, "spin_in_its_sphere_in_HSE06": {"s": 0.294, "p": 0.001}, "isotropic_a_MHz": {"HSE06": 1140, "DD-PBE0": 1178, "r²SCAN": 1145, "PBEsol": 981}, "axial_b_MHz": {"HSE06": 0.74, "DD-PBE0": 0.84, "r²SCAN": 0.72, "PBEsol": 0.3}, "principal_values_in_HSE06_MHz": [1142, 1140, 1140]}, {"nucleus": "¹⁹F", "count": 1, "role": "the defect's own", "place_Å": "0.57 0.57 -0.57", "from_the_nearest_atom_with_the_most_spin_Å": 1.98, "neighbours": "1 H at 1.98 Å and 3 Mg at 2.05 Å", "spin_on_each_atom": {"HSE06": 0.049, "DD-PBE0": 0.048, "r²SCAN": 0.049, "PBEsol": 0.054}, "spin_in_its_sphere_in_HSE06": {"s": 0.005, "p": 0.039}, "isotropic_a_MHz": {"HSE06": 537, "DD-PBE0": 543, "r²SCAN": 552, "PBEsol": 559}, "core's_part_of_a_in_HSE06_MHz": -54.5, "axial_b_MHz": {"HSE06": 92.6, "DD-PBE0": 92.8, "r²SCAN": 92.1, "PBEsol": 94.2}, "principal_values_in_HSE06_MHz": [722, 445, 445], "axis_of_b_in_HSE06": "0.58 0.58 -0.58"}, {"nucleus": "¹⁷O", "count": 3, "place_Å": "0.43 -1.73 1.73", "from_the_nearest_atom_with_the_most_spin_Å": 1.92, "neighbours": "1 H at 1.92 Å and 6 Mg at 2.08 to 2.16 Å", "spin_on_each_atom": {"HSE06": 0.13, "DD-PBE0": 0.128, "r²SCAN": 0.134, "PBEsol": 0.133}, "spin_in_its_sphere_in_HSE06": {"s": 0.01, "p": 0.11}, "isotropic_a_MHz": {"HSE06": -78.0, "DD-PBE0": -81.2, "r²SCAN": -82.8, "PBEsol": -70.4}, "core's_part_of_a_in_HSE06_MHz": 17.7, "axial_b_MHz": {"HSE06": -22.0, "DD-PBE0": -22.0, "r²SCAN": -22.7, "PBEsol": -21.4}, "principal_values_in_HSE06_MHz": [-122, -56.0, -56.0], "axis_of_b_in_HSE06": "-0.42 0.64 -0.64", "quadrupole_coupling_eQVzz/h_MHz": {"HSE06": -0.99, "DD-PBE0": -0.95, "r²SCAN": -1.06, "PBEsol": -1.04}, "η_in_HSE06": 0.37}, {"nucleus": "²⁵Mg", "count": 1, "place_Å": "-1.73 -1.73 1.73", "from_the_nearest_atom_with_the_most_spin_Å": 2.0, "neighbours": "1 H at 2.00 Å and 6 O at 2.08 to 2.16 Å", "spin_on_each_atom": {"HSE06": -0.006, "DD-PBE0": -0.006, "r²SCAN": -0.006, "PBEsol": -0.004}, "spin_in_its_sphere_in_HSE06": {"s": -0.001, "p": -0.002}, "isotropic_a_MHz": {"HSE06": 3.46, "DD-PBE0": 3.64, "r²SCAN": 3.07, "PBEsol": 2.68}, "axial_b_MHz": {"HSE06": -0.22, "DD-PBE0": -0.22, "r²SCAN": -0.17, "PBEsol": -0.22}, "principal_values_in_HSE06_MHz": [3.68, 3.68, 3.02], "axis_of_b_in_HSE06": "0.58 0.58 -0.58", "quadrupole_coupling_eQVzz/h_MHz": {"HSE06": 0.48, "DD-PBE0": 0.55, "r²SCAN": 0.42, "PBEsol": 0.42}}, {"nucleus": "²⁵Mg", "count": 3, "place_Å": "0.42 0.42 1.85", "from_the_nearest_atom_with_the_most_spin_Å": 1.9, "neighbours": "1 H at 1.90 Å and 5 O at 1.99 to 2.16 Å", "spin_on_each_atom": {"HSE06": 0.005, "DD-PBE0": 0.004, "r²SCAN": 0.004, "PBEsol": 0.008}, "spin_in_its_sphere_in_HSE06": {"p": 0.002, "d": 0.003}, "isotropic_a_MHz": {"HSE06": 0.03, "DD-PBE0": 0.37, "r²SCAN": -0.34, "PBEsol": -2.13}, "axial_b_MHz": {"HSE06": -0.91, "DD-PBE0": -0.92, "r²SCAN": -0.88, "PBEsol": -0.85}, "principal_values_in_HSE06_MHz": [-1.78, 1.0, 0.87], "axis_of_b_in_HSE06": "0.36 0.36 0.86", "quadrupole_coupling_eQVzz/h_MHz": {"HSE06": 4.5, "DD-PBE0": 4.57, "r²SCAN": 4.4, "PBEsol": 4.03}, "η_in_HSE06": 0.18}, {"nucleus": "²⁵Mg", "count": 6, "place_Å": "0.40 -1.72 3.84", "from_the_nearest_atom_with_the_most_spin_Å": 3.59, "neighbours": "6 O at 2.08 to 2.12 Å", "spin_on_each_atom": {"HSE06": 0.003, "DD-PBE0": 0.002, "r²SCAN": 0.003, "PBEsol": 0.004}, "isotropic_a_MHz": {"HSE06": -0.71, "DD-PBE0": -0.6, "r²SCAN": -0.81, "PBEsol": -1.24}, "axial_b_MHz": {"HSE06": -0.18, "DD-PBE0": -0.18, "r²SCAN": -0.2, "PBEsol": -0.2}, "principal_values_in_HSE06_MHz": [-1.08, -0.56, -0.49], "axis_of_b_in_HSE06": "-0.01 0.04 1.00", "quadrupole_coupling_eQVzz/h_MHz": {"HSE06": 0.66, "DD-PBE0": 0.67, "r²SCAN": 0.64, "PBEsol": 0.61}}], "agreement_between_methods": {"about": "Each is against HSE06. The overlap is 1 − Σ|s − s′|/Σ(|s| + |s′|) over all atoms, and is 1 where their spins are the same. The counts and the mean are over the shells above that have a principal value of 5 MHz or more in HSE06, and the mean is of the changes' sizes, in the principal value whose axis lies nearest to that of HSE06's largest.", "DD-PBE0": {"overlap_of_the_atoms'_spins": 0.99, "shells_with_the_same_sign_of_a": "3 of 3", "same_strongest_shell": true, "mean_change_in_the_largest_principal_value_percent": 2}, "r²SCAN": {"overlap_of_the_atoms'_spins": 0.98, "shells_with_the_same_sign_of_a": "3 of 3", "same_strongest_shell": true, "mean_change_in_the_largest_principal_value_percent": 2}, "PBEsol": {"overlap_of_the_atoms'_spins": 0.95, "shells_with_the_same_sign_of_a": "3 of 3", "same_strongest_shell": true, "mean_change_in_the_largest_principal_value_percent": 8}}, "host_crystal": {"space_group": "Fm-3m", "primitive_cell_Å": ["2.1019 -2.1019 0.0000", "-2.1019 0.0000 -2.1019", "2.1019 2.1019 0.0000"], "supercell_matrix": [[1, 4, 5], [-1, -2, 3], [3, -2, -1]], "nearest_image_Å": 12.6}, "run_times": ["a rough start in PBEsol or PBEsol+U, an HSE06 relaxation, and the couplings in HSE06 and then in the three other methods, in VASP (161 atoms): 5,845 s on 16 vCPUs (AMD EPYC)."]}